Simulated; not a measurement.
{"formula": "NaPbMnBr5", "space_group": "C2/c", "property": "Bader charges", "method": {"name": "r²SCAN+U+rVV10 (U = 1.7 eV on Mn), with Bader's analysis of the density", "program": "our DFT code", "known_error": "In our tests on over 100 crystals, our DFT code's and VASP's mean charges of an element differed by 0.01 e in the median, and by about 0.3 e at most, in perchlorates, where our DFT code's match a calculation with all the electrons."}, "notes": ["A Bader charge is not an oxidation state: in a salt it's usually smaller, and in an alloy it also counts how the atoms share the space.", "Our own script averages the atoms' charges, and gives any maximum of the density on a bond between two like atoms of a non-metal or metalloid to those atoms.", "The values leave out spin–orbit coupling.", "The remaining notes are on the crystal's structure and ground state.", "In our tests on five chlorides and bromides, the gap in r²SCAN with a U was up to 1.5 eV too narrow.", "With spin–orbit coupling a gap in r²SCAN+U+rVV10 is usually too narrow, so it needn't be nearer the real one than the gap without.", "r²SCAN+U+rVV10 can choose the wrong magnetic order, or give one to a crystal that really has none."], "values": {"mean_charges_e": {"Na": 0.9, "Pb": 1.22, "Mn": 1.31, "Br": -0.69}, "mean_basin_volumes_Å3": {"Na": 11.4, "Pb": 25.5, "Mn": 15.3, "Br": 42.9}}, "structure": {"cell": {"a": 9.419, "b": 12.202, "c": 10.341, "beta": 114.31}, "sites": [["Na", "4e", 0, 0.3565, 0.25], ["Pb", "4a", 0, 0, 0], ["Mn", "4e", 0, 0.678, 0.25], ["Br", "4e", 0, 0.1171, 0.25], ["Br", "8f", 0.1562, 0.2047, 0.6581], ["Br", "8f", 0.1617, 0.4504, 0.9468]], "relaxed_in": "r²SCAN+U+rVV10 (U = 1.7 eV on Mn)", "starting_structure": "a calculated one from the Alexandria database"}, "ground_state": {"method": "r²SCAN+U+rVV10", "program": "our DFT code", "energy_above_hull_meV_per_atom": 93, "magnetic_order": "antiferromagnetic"}, "run_times": {"this_property": ["Our DFT code, r²SCAN+U+rVV10 single point with Bader charges (16 atoms, 84 k-points, spin-polarised): 92 s on 16 vCPUs (Intel Xeon)."]}}